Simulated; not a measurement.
{"conductor": "RuAl (CsCl type)", "boundary": "Σ3 (112)[1-10] symmetric tilt boundary", "disorientation_deg": 60.0, "guest": "Mg in place of Ru", "series": ["The resistance that guests add to the Σ3 (112)[1-10] symmetric tilt boundary of RuAl (CsCl type)", "The resistance that Mg adds to conductors' grain boundaries"], "method": "Landauer transmission at zero bias between two semi-infinite perfect crystals, from plane-wave PAW DFT in our DFT code, in r²SCAN, PBEsol and LAK (the meta-GGA of Lebeda, Aschebrock and Kümmel), all on one structure. The junction's potential comes from a slab of 78 atoms, with about 15 Å or more of each crystal, k-points that span 38 Å or more, a Gaussian smearing of 0.1 eV and no search for lower electronic states. Each crystal's potential comes from a bulk run of its own. The plane waves fade out smoothly around 450 eV in r²SCAN, 360 eV in PBEsol and 570 eV in LAK. The conductance per area, G, is averaged over the electrons' energies at 300 K, with the atoms at rest, and is summed over 817 inequivalent k-points in r²SCAN, which the program refined. With G₁ and G₂ the perfect crystals' ballistic conductances, the specific resistance is 1/G − (1/G₁ + 1/G₂)/2, a formula that takes the arriving electrons' directions to be randomised. 1 fΩ m² is 10⁻¹⁵ Ω m². Those sizes and methods are of the cell with 4.59 guests per nm². The clean boundary has the same cutoffs, in its own repeat.", "structure_found_by": "The clean boundary is flat, ordered and at 0 K. 1,492 trials on interatomic potentials, ranked by the learned potential PET-MAD, proposed its forms, at the crystal's own composition. r²SCAN relaxed the best in a periodic bicrystal, whose boundaries are about 14 Å apart, and this is the lowest that ended soundly, or the simplest that ties with it. It was then set between two perfect crystals at r²SCAN's lattice, which were held at the offset of that bicrystal's grains, and r²SCAN relaxed the 18 Å between them again, in a slab with about 7 Å or more of each. At 1.15 guests per nm², a learned potential proposed the guest's sites, r²SCAN relaxed 3 of them, and the lowest sound one was taken. Each denser cell starts from that site in a smaller repeat, with no new search, so it needn't be the lowest form at its coverage, and whether it would form wasn't calculated. Every cell was relaxed as a bicrystal with guests at one of its two boundaries, whose grains could part and slide, and then between perfect crystals as the clean one was. The guests are an ordered array, and not a random one. The dilute guest had no moment over 0.1 μB, so no cell has spin.", "tests": "On 15 ordered grain boundaries in 11 conductors, 25 Å of each crystal in the slab changed the resistance by at most 0.5%. Relaxing a region about 10 Å thicker around each of those boundaries changed its resistance by at most 2%. As a second code, SIESTA with TBtrans repeated 200 of our smaller ordered boundaries in PBEsol, on the same structures and by the same formula. Of those, 95 had a guest, and 183 were drawn at random. It gave no result on 2 more. Our DFT code's whole resistance differed from SIESTA's by a median 1.3%, and by at most 20%. In seven null tests, in which the guest was the host's own atom in a shaken supercell, the resistance came within 1.5% of the clean boundary's, and our margin for a real change is twice that. Without the refined run, what the guests add in the main method moved by a median 0.2% of the clean boundary's resistance, and by at most 3%, in 51 cells of 19 cases. A null test at copper's coherent twin was then 3.6% off, so without that run the margin is 7% at a boundary that reflects under a tenth.", "lab_check": "We found no usable measurement of what a known amount of an impurity adds to a boundary's resistance. On elemental metals' clean boundaries this method missed its lab check, as in earlier studies, since real polycrystals resisted up to several times as much.", "the_dilute_site": {"about": "In r²SCAN, PBEsol and RPBE, on r²SCAN's structures, scaled to each method's lattice, at a fixed length and at 0 K. A negative energy favours the boundary over the guest's lowest such site in the bulk. In 20 tests, twice the area moved such an energy by about 0.04 eV on average (3 to 6% of the mean size), and by 0.2 eV at most. The lab check above isn't of these energies.", "sort": "in place of Ru", "distance_from_the_boundary's_plane_A": 1.25}, "by_coverage": [{"guests_per_nm2": 1.15, "guests'_spacing_along_their_rows_and_between_those_A": [9.9, 8.8], "doubts": ["Some of these results are doubtful; see the notes after them."], "results": {"r²SCAN": {"specific_resistance_fOhm_m2": 0.894, "conductance_per_fOhm_m2": 0.614, "perfect_crystal's_ballistic_conductance_per_fOhm_m2": 1.36, "percent_of_channels_reflected": 54.9, "program's_estimate_of_the_k_sum's_error_in_the_conductance_percent": 0.9}, "PBEsol": {"specific_resistance_fOhm_m2": 0.854, "conductance_per_fOhm_m2": 0.63, "perfect_crystal's_ballistic_conductance_per_fOhm_m2": 1.36, "percent_of_channels_reflected": 53.8, "program's_estimate_of_the_k_sum's_error_in_the_conductance_percent": 0.9}, "LAK": {"specific_resistance_fOhm_m2": 0.942, "conductance_per_fOhm_m2": 0.5969, "perfect_crystal's_ballistic_conductance_per_fOhm_m2": 1.36, "percent_of_channels_reflected": 56.2, "program's_estimate_of_the_k_sum's_error_in_the_conductance_percent": 0.7}}, "clean_boundary's_specific_resistance_fOhm_m2": {"r²SCAN": 0.655, "PBEsol": 0.622, "LAK": 0.697}, "added_resistance_fOhm_m2": {"r²SCAN": 0.239, "PBEsol": 0.232, "LAK": 0.245}, "added_as_percent_of_the_clean": {"r²SCAN": 36, "PBEsol": 37, "LAK": 35}, "agreement": "All 3 methods with a value have it raise the resistance, by 35% to 37%.", "in_r²SCAN": {"guest's_neighbours_within_1.25_times_its_shortest_bonds_A": {"Ru": [2.59, 2.81, 2.81, 2.9, 2.94, 2.94], "Al": [2.65, 2.75, 2.77, 2.77, 2.8, 2.81, 2.81]}, "widening_over_the_clean_boundary_A": 0.03, "grains'_slide_from_the_start_A": 0.15, "largest_change_in_a_distance_under_3.5_A_from_the_start_A": 0.07, "guest's_Bader_charge_e": 1.58}, "notes_on_the_results": {"doubts": ["In r²SCAN and PBEsol and LAK this cell or the clean one lacks the second, refined self-consistent run, so their difference is less sure."]}}, {"guests_per_nm2": 2.29, "guests'_spacing_along_their_rows_and_between_those_A": [6.7, 6.5], "doubts": ["Some of these results are doubtful; see the notes after them."], "results": {"r²SCAN": {"specific_resistance_fOhm_m2": 1.18, "conductance_per_fOhm_m2": 0.5227, "perfect_crystal's_ballistic_conductance_per_fOhm_m2": 1.37, "percent_of_channels_reflected": 61.8, "program's_estimate_of_the_k_sum's_error_in_the_conductance_percent": 0.8}, "PBEsol": {"specific_resistance_fOhm_m2": 1.15, "conductance_per_fOhm_m2": 0.5328, "perfect_crystal's_ballistic_conductance_per_fOhm_m2": 1.37, "percent_of_channels_reflected": 61.0, "program's_estimate_of_the_k_sum's_error_in_the_conductance_percent": 0.8}, "LAK": {"specific_resistance_fOhm_m2": 1.23, "conductance_per_fOhm_m2": 0.5099, "perfect_crystal's_ballistic_conductance_per_fOhm_m2": 1.37, "percent_of_channels_reflected": 62.7, "program's_estimate_of_the_k_sum's_error_in_the_conductance_percent": 0.7}}, "clean_boundary's_specific_resistance_fOhm_m2": {"r²SCAN": 0.655, "PBEsol": 0.622, "LAK": 0.697}, "added_resistance_fOhm_m2": {"r²SCAN": 0.527, "PBEsol": 0.523, "LAK": 0.532}, "added_as_percent_of_the_clean": {"r²SCAN": 80, "PBEsol": 84, "LAK": 76}, "agreement": "All 3 methods with a value have it raise the resistance, by 76% to 84%.", "in_r²SCAN": {"guest's_neighbours_within_1.25_times_its_shortest_bonds_A": {"Ru": [2.59, 2.77, 2.77, 2.94, 2.94, 2.95], "Al": [2.66, 2.75, 2.76, 2.76, 2.8, 2.82, 2.82]}, "widening_over_the_clean_boundary_A": 0.05, "grains'_slide_from_the_start_A": 0.36, "largest_change_in_a_distance_under_3.5_A_from_the_start_A": 0.25, "guest's_Bader_charge_e": 1.58}, "notes_on_the_results": {"doubts": ["From its start at the searched site the grains slid by 0.4 Å, and neighbours' distances changed by up to 0.2 Å. So the boundary has changed its form, and the added resistance includes that.", "In r²SCAN and PBEsol and LAK this cell or the clean one lacks the second, refined self-consistent run, so their difference is less sure."]}}, {"guests_per_nm2": 4.59, "guests'_spacing_along_their_rows_and_between_those_A": [4.2, 5.2], "doubts": ["Some of these results are doubtful; see the notes after them."], "results": {"r²SCAN": {"specific_resistance_fOhm_m2": 1.82, "conductance_per_fOhm_m2": 0.3919, "perfect_crystal's_ballistic_conductance_per_fOhm_m2": 1.37, "percent_of_channels_reflected": 71.3, "program's_estimate_of_the_k_sum's_error_in_the_conductance_percent": 0.8}, "PBEsol": {"specific_resistance_fOhm_m2": 1.84, "conductance_per_fOhm_m2": 0.3894, "perfect_crystal's_ballistic_conductance_per_fOhm_m2": 1.37, "percent_of_channels_reflected": 71.5, "program's_estimate_of_the_k_sum's_error_in_the_conductance_percent": 0.8}, "LAK": {"specific_resistance_fOhm_m2": 1.82, "conductance_per_fOhm_m2": 0.3915, "perfect_crystal's_ballistic_conductance_per_fOhm_m2": 1.36, "percent_of_channels_reflected": 71.3, "program's_estimate_of_the_k_sum's_error_in_the_conductance_percent": 0.8}}, "clean_boundary's_specific_resistance_fOhm_m2": {"r²SCAN": 0.655, "PBEsol": 0.622, "LAK": 0.697}, "added_resistance_fOhm_m2": {"r²SCAN": 1.17, "PBEsol": 1.21, "LAK": 1.12}, "added_as_percent_of_the_clean": {"r²SCAN": 178, "PBEsol": 195, "LAK": 161}, "agreement": "All 3 methods with a value have it raise the resistance, by 161% to 195%.", "in_r²SCAN": {"guest's_neighbours_within_1.25_times_its_shortest_bonds_A": {"Al": [2.57, 2.6, 2.77, 2.79, 2.79, 2.89, 2.89, 3.23], "Ru": [2.59, 2.67, 2.67, 2.85, 2.85, 3.15]}, "widening_over_the_clean_boundary_A": 0.09, "grains'_slide_from_the_start_A": 0.72, "largest_change_in_a_distance_under_3.5_A_from_the_start_A": 0.36, "guest's_Bader_charge_e": 1.58}, "notes_on_the_results": {"doubts": ["From its start at the searched site the grains slid by 0.7 Å, and neighbours' distances changed by up to 0.4 Å. So the boundary has changed its form, and the added resistance includes that.", "In r²SCAN and PBEsol and LAK this cell or the clean one lacks the second, refined self-consistent run, so their difference is less sure."]}}], "the_boundary": {"about": "In r²SCAN, for the clean boundary in the periodic bicrystal. A bond joins unlike atoms within 3.23 Å. An atom is disturbed if its neighbours lie, as a root mean square, over a tenth of the shortest bond from their places in either grain.", "lattice_constants_A": [2.983, 2.983, 2.983], "energy_J_m2": 0.633, "excess_volume_A3_per_A2": 0.14, "repeat's_area_A2": 21.8, "the_boundary's_plane_is": "a mirror", "disturbed_atoms_per_nm2": 27.5, "net_bonds_missing_per_nm2": 9.2, "shortest_distances_A": {"bicrystal": {"Al–Al": 2.72, "Al–Ru": 2.53, "Ru–Ru": 2.51}, "bulk": {"Al–Al": 2.98, "Al–Ru": 2.58, "Ru–Ru": 2.98}}}, "structure_at_4.59_guests_per_nm2": {"guest's_place_among_the_atoms_between_counted_from_0": 13, "repeat_in_the_plane_A": [[4.2186, 0.0, 0.0], [0.0, 5.1668, 0.0]], "lower_crystal": {"fills_the_heights_below_A": 4.323, "vectors_A": [[4.2186, 0.0, 0.0], [0.0, 5.1668, 0.0], [-2.1093, 1.7223, 1.2178]], "atoms_A": [["Ru", 1.055, 3.482, 7.368], ["Al", 1.055, 4.343, 9.804]]}, "atoms_between_A": [["Al", 1.055, 2.609, 4.924], ["Ru", 1.055, 0.03, 4.931], ["Al", 3.164, 4.349, 6.16], ["Ru", 3.164, 1.762, 6.152], ["Ru", 1.055, 3.465, 7.346], ["Al", 1.055, 0.884, 7.374], ["Al", 3.164, 2.651, 8.599], ["Ru", 3.164, 0.046, 8.612], ["Al", 1.055, 4.336, 9.716], ["Ru", 1.055, 1.792, 9.838], ["Al", 3.164, 0.995, 10.898], ["Ru", 3.164, 3.559, 11.238], ["Al", 1.055, 2.503, 12.258], ["Mg", 1.055, 5.098, 12.383], ["Ru", 3.164, 1.165, 13.469], ["Al", 3.164, 3.716, 13.791], ["Ru", 1.055, 4.515, 14.91], ["Al", 1.055, 1.898, 14.942], ["Ru", 3.164, 2.781, 16.091], ["Al", 3.164, 0.22, 16.097], ["Al", 1.055, 3.614, 17.326], ["Ru", 1.055, 1.035, 17.344], ["Al", 3.164, 1.915, 18.535], ["Ru", 3.164, 4.497, 18.543], ["Ru", 1.055, 2.761, 19.763], ["Al", 1.055, 0.178, 19.767], ["Al", 3.164, 3.632, 20.976], ["Ru", 3.164, 1.046, 20.978], ["Al", 1.055, 1.906, 22.199], ["Ru", 1.055, 4.489, 22.196]], "upper_crystal": {"fills_the_heights_above_A": 22.807, "vectors_A": [[-4.2186, 0.0, 0.0], [0.0, -5.1668, 0.0], [2.1093, -1.7223, 1.2178]], "atoms_A": [["Ru", 1.055, 1.047, 17.327], ["Al", 1.055, 0.186, 19.762]]}}, "run_times": ["r²SCAN relaxation between two leads, in our DFT code (54 atoms): 11 s on one H200.", "r²SCAN relaxation of a bicrystal and its third vector, in our DFT code, 2 runs (88 to 176 atoms): 49 to 88 s each on 32 vCPUs (AMD EPYC).", "r²SCAN relaxation of a bicrystal and its third vector, in our DFT code, 2 runs (88 to 176 atoms): 8 to 10 s each on one H200.", "r²SCAN relaxation between two leads, in our DFT code, 3 runs (54 to 216 atoms): 109 to 110 s each on 32 vCPUs (AMD EPYC, Intel Xeon).", "r²SCAN transmission in our DFT code (312 atoms): 130 s on one H100.", "PBEsol transmission in our DFT code (312 atoms): 141 s on one H100.", "LAK transmission in our DFT code (312 atoms): 192 s on one H100.", "r²SCAN transmission in our DFT code, 3 runs (78 to 156 atoms): 172 to 1,069 s each on 32 vCPUs (AMD EPYC).", "PBEsol transmission in our DFT code, 3 runs (78 to 156 atoms): 388 to 845 s each on 32 vCPUs (AMD EPYC, Intel Xeon).", "LAK transmission in our DFT code, 3 runs (78 to 156 atoms): 343 to 3,449 s each on 32 vCPUs (Intel Xeon).", "r²SCAN relaxation of a bicrystal and its third vector, in our DFT code, 2 runs (44 atoms): 29 to 521 s each on 16 vCPUs (AMD EPYC, Intel Xeon)."]}